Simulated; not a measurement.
{"formula": "Pb2CrO5", "space_group": "C2/m", "property": "large polarons", "method": {"name": "r²SCAN, by Fröhlich's model and Feynman's solution of it, from the band masses, the Born charges and the vibrations at Γ", "program": "dft", "known_error": "In our tests on six simple semiconductors and halides, the electrons' coupling lay within 20% of the value that follows from measurements in five (listed by Devreese, arXiv:cond-mat/0004497) and was half of it in CuCl (whose measured phonon we took from memory), and holes, edges of d or f bands and compounds of Pb, Bi or Po weren't tested."}, "notes": ["Spin–orbit coupling is left out. Where an edge is made of the levels of Pb, other than s levels, it can change that carrier's mass severalfold, and the other values change with the mass.", "Masses are in electron masses, at the polar phonons' energy from each band edge, and α is the Fröhlich coupling. The model leaves out short-range forces, which can trap a carrier whatever its α.", "Here k is in the reciprocal vectors of the cell that is given.", "The remaining notes are on the crystal's structure and ground state.", "The gap in r²SCAN is typically 20 to 30% too narrow, by our tests."], "structure": {"cell": {"a": 13.994, "b": 5.705, "c": 7.16, "beta": 114.59}, "sites": [["Pb", "4i", 0.0197, 0, 0.2656], ["Pb", "4i", 0.3576, 0, 0.8897], ["Cr", "4i", 0.3298, 0, 0.3394], ["O", "4g", 0, 0.2478, 0], ["O", "4i", 0.2044, 0, 0.2944], ["O", "4i", 0.403, 0, 0.5897], ["O", "8j", 0.1458, 0.2681, 0.7692]], "relaxed_in": "r²SCAN", "starting_structure": "a measured one from the Crystallography Open Database"}, "values": {"electron_frohlich_coupling": 4.57, "electron_polaron_binding_meV": 158, "electron_polaron_mass_m_e": 6.3, "hole_frohlich_coupling": 5.94, "hole_polaron_binding_meV": null, "hole_polaron_mass_m_e": null, "mean_longitudinal_polar_phonon_meV": 32}, "ground_state": {"method": "r²SCAN", "program": "dft", "energy_above_hull_meV_per_atom": 0, "magnetic_order": "none"}, "notes_on_the_results": {"notes": ["ε∞ is 4.92 and ε₀ is 25.1, and 1/ε∞ − 1/ε₀, as a mean over directions, is 0.162. The longitudinal polar modes that screen most lie between 14 and 117 meV. One mean stands for them only roughly.", "Electrons, at Γ: the conductivity mass is 1.6, and α uses ⟨√m⟩² = 1.7. Summed over the polar modes, α is 4.57, and with a mean phonon of 32 meV the length √(ħ/2mω) is 8.4 Å. The polaron is bound by 158 meV, and its mass is 6.3. With the band's anisotropy, the coupling adds to the polaron's mass, to first order, as α = 5.34 would in a round band. By direction and band, the masses run from about 0.95 to 4.5 or more, so one mass stands for them only roughly. The band is no ellipsoid, and by a rough estimate its warping could change the polaron's mass by a tenth to a fifth. Another valley at the zone-boundary point k = (1, 0, −0.5), 0.07 eV further from the gap, is left out.", "Holes, at a point near k = (0, 0.5, 0): the conductivity mass is 1.9, and α uses ⟨√m⟩² = 2.8. Summed over the polar modes, α is 5.94, and with a mean phonon of 32 meV the length √(ħ/2mω) is 6.5 Å. The polaron is bound by 215 meV, and its mass is 51. With the band's anisotropy, the coupling adds to the polaron's mass, to first order, as α = 8.52 would in a round band. By direction and band, the masses run from about 1.2 to 91 or more, so one mass stands for them only roughly. The polaron's binding and mass count as no value, since so strongly coupled a carrier may well trap itself and hop, which a large polaron's model doesn't describe.", "Each band within 0.12 eV of an edge is calculated out to 0.4 Å⁻¹ from it, and interpolated smoothly between the calculated directions. The conductivity mass is from the carriers' mean squared speed in those bands, by Boltzmann's weights. Their kT is set to two fifths of the phonons' energy, so that a parabolic band's current would be carried at that energy.", "For the coupling and the range of masses, a band is taken as a parabola in each direction, which understates α and the polaron's mass where it flattens further out. Where it doesn't reach the phonons' energy, the parabola is fitted where it comes nearest to that, and is rough. In the coupling, a split-off band counts by its Boltzmann factor at 300 K, or is left out if it's over 0.04 eV away and flat in some direction. A polaron's mass is the conductivity mass times the factor that Feynman's whole solution gives for the ellipsoid that best fits its band."]}, "run_times": {"this_property": ["r²SCAN DFPT Γ-point phonons, permittivity and Born charges with their ground state (16 atoms, 60 k-points, further k-points of its own for the field's response): 44 s on 16 vCPUs (AMD EPYC).", "r²SCAN DFPT Γ-point phonons with their ground state (16 atoms, 240 k-points): 1.9 min on 16 vCPUs (AMD EPYC).", "r²SCAN single point with band energies, 2 runs (16 atoms, 48 k-points): 14 s (bands at 105 k-points) and 15 s (bands at 197 k-points) on 16 vCPUs (AMD EPYC).", "r²SCAN single point with band energies, 3 runs (16 atoms, 48 k-points): from 16 s (bands at 15 k-points) to 20 s (bands at 20 k-points) on 4 vCPUs (AMD EPYC), summing to 53 s.", "r²SCAN single point with band energies (16 atoms, 48 k-points, bands at 1 k-point): 7 s on 4 vCPUs (Intel Xeon 6975P-C).", "Together these used 54 vCPU-minutes."]}}